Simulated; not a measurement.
{"series": "Selective deposition: a molecule's loss from a layer of EtOH [ethanol] on bare Pt(111), by each co-reactant", "what_changes": "the co-reactant", "about": "These values are gathered from the members' own records, and the series may have further members that aren't given here. A pair of members is compared in the methods that have both. The methods disagree on it if two put it in opposite orders, each by more than any stated margin, and it's otherwise too close to tell if one is within that margin. Signs are counted likewise. A percentage is null where the mean size is within the margin. Agreement between methods doesn't show that they're right.", "quantities": [{"quantity": "the energy of the fastest reaction's top, from the reactants, in eV", "methods_and_checks": ["Each member is the first loss from one small, full layer, of a molecule from its better-held half (or of the nearest pairs, for a disulfide). A molecule's going back as it came is left out of the losses by heat. Which sorts were searched depends on what lies near those molecules, such as a proton of the face's, so a difference between members may be their packings' doing. A lower path, or another reaction altogether, may exist. Plane-wave PAW DFT on slabs in the DFT code. Learned potentials proposed the structures, r²SCAN+rVV10 converged them, and any other method is a single point on those. Energies have no zero-point terms. The fastest of the searched reactions is taken for each member, by transition-state theory at 250 °C and 10 Pa, so its sort can change along the series. No rate can exceed the gas's collisions with a site. A star marks what is bound to the surface, and an amorphous face is one small patch, whose sites may not be typical. A product can fall back until its by-product leaves, or until a further step uses it up, which is assumed to take a second. An H atom that splits off an arriving molecule on a metal is assumed not to return. This method's transition states missed our check against measurements: r²SCAN+rVV10 put 18 of 19, mostly of small molecules on silicon and metals, lower against the gas than experiments do, and was off by 0.38 eV on average (76% of their mean size, or 3.7 decades in a rate at 250 °C), and rev-vdW-DF2 by 0.30 eV (59%). A second check judged r²SCAN+rVV10's mean errors by pass marks that we fixed beforehand. Its measurements are mostly of small molecules, and its desorptions mostly of weakly bound ones, near 200 K. The 55 free-energy barriers to desorption from metals were 22% off, mostly too high, which passes, but is no better than guessing one value for all (rev-vdW-DF2 was 30% off, mostly too low, and misses). Without Au and Ag r²SCAN+rVV10's error is 32%, which would miss. The 31 on bare oxides and graphite were 18% off, which passes (rev-vdW-DF2 was 29% off, and misses). The 20 prefactors of desorption were 1.5 decades off, mostly too high, which only just passes, but is no better than guessing one value for all. The 16 free-energy barriers to a first reaction on metals were 26% off, mostly too low, which misses (rev-vdW-DF2 was 26% off, mostly too low, and misses). The 14 free-energy barriers to a layer's decomposition on metals were 51% off, mostly too high, which misses, and is no better than guessing one value for all (rev-vdW-DF2 was 50% off, and misses). The worst was four times too high, in a perfect layer that left its fragments no free site, and 3 more layers gave no value. The 10 chances that a precursor reacts at a collision were 4.2 decades off, too high in 8, which misses, and is no better than guessing one value for all (rev-vdW-DF2 was 4.0 decades off, too high in 8, and misses). About half of those references are our estimates from the dose that saturates a face, whereas the calculation is for its best site. The 12 chances that H₂ or CH₄ reacts at a collision with a metal were 1.6 decades off, too high in 12, which passes (rev-vdW-DF2 was 1.0 decades off, too high in 10, and passes). The 43 full layers' densities were 27% off, which misses. On metals the outcome was right for 42 of 43 molecules that react on heating, and 18 of 27 that leave whole, which misses. Another 5 of its slowest cases hadn't ended. No rate was checked for a precursor of Mo, Ru or Hf, on a native oxide, or for any precursor on a layer. These are calculated steps on ideal slabs, and no forecast of whether or where a film grows, even where the methods agree. A rule that we built on such steps called 22 of 50 published cases of selective deposition rightly (44%), where always saying “no selectivity” gets 25."], "members": [{"member": "H₂ [hydrogen]", "note": "C₂H₅O* + H₂ → EtOH + H*. Its saddle is very loose, or another motion's. Its cell is the wider one. The layer is crowded, in that its weakest molecule gains up to 0.3 eV less than a lone one in r²SCAN+rVV10. Any one molecule's loss can relieve that, so a fast loss may only thin the layer.", "rev-vdW-DF2": 0.28, "optB88-vdW": 0.29}, {"member": "H₂O [water]", "note": "C₂H₅O* + H₂O → EtOH + OH*. Another proposed path, which might be lower, came to nothing in DFT. Its cell is the wider one. The layer is crowded, in that its weakest molecule gains up to 0.3 eV less than a lone one in r²SCAN+rVV10. Any one molecule's loss can relieve that, so a fast loss may only thin the layer.", "r²SCAN+rVV10": 0.82, "rev-vdW-DF2": 0.98, "optB88-vdW": 1.04}]}, {"quantity": "the fastest reaction's barrier from the bound molecule, in eV", "methods_and_checks": ["Each member is the first loss from one small, full layer, of a molecule from its better-held half (or of the nearest pairs, for a disulfide). A molecule's going back as it came is left out of the losses by heat. Which sorts were searched depends on what lies near those molecules, such as a proton of the face's, so a difference between members may be their packings' doing. A lower path, or another reaction altogether, may exist. Plane-wave PAW DFT on slabs in the DFT code. Learned potentials proposed the structures, r²SCAN+rVV10 converged them, and any other method is a single point on those. Energies have no zero-point terms. The fastest of the searched reactions is taken for each member, by transition-state theory at 250 °C and 10 Pa, so its sort can change along the series. No rate can exceed the gas's collisions with a site. A star marks what is bound to the surface, and an amorphous face is one small patch, whose sites may not be typical. A product can fall back until its by-product leaves, or until a further step uses it up, which is assumed to take a second. An H atom that splits off an arriving molecule on a metal is assumed not to return. This method's transition states missed our check against measurements: r²SCAN+rVV10 put 18 of 19, mostly of small molecules on silicon and metals, lower against the gas than experiments do, and was off by 0.38 eV on average (76% of their mean size, or 3.7 decades in a rate at 250 °C), and rev-vdW-DF2 by 0.30 eV (59%). A second check judged r²SCAN+rVV10's mean errors by pass marks that we fixed beforehand. Its measurements are mostly of small molecules, and its desorptions mostly of weakly bound ones, near 200 K. The 55 free-energy barriers to desorption from metals were 22% off, mostly too high, which passes, but is no better than guessing one value for all (rev-vdW-DF2 was 30% off, mostly too low, and misses). Without Au and Ag r²SCAN+rVV10's error is 32%, which would miss. The 31 on bare oxides and graphite were 18% off, which passes (rev-vdW-DF2 was 29% off, and misses). The 20 prefactors of desorption were 1.5 decades off, mostly too high, which only just passes, but is no better than guessing one value for all. The 16 free-energy barriers to a first reaction on metals were 26% off, mostly too low, which misses (rev-vdW-DF2 was 26% off, mostly too low, and misses). The 14 free-energy barriers to a layer's decomposition on metals were 51% off, mostly too high, which misses, and is no better than guessing one value for all (rev-vdW-DF2 was 50% off, and misses). The worst was four times too high, in a perfect layer that left its fragments no free site, and 3 more layers gave no value. The 10 chances that a precursor reacts at a collision were 4.2 decades off, too high in 8, which misses, and is no better than guessing one value for all (rev-vdW-DF2 was 4.0 decades off, too high in 8, and misses). About half of those references are our estimates from the dose that saturates a face, whereas the calculation is for its best site. The 12 chances that H₂ or CH₄ reacts at a collision with a metal were 1.6 decades off, too high in 12, which passes (rev-vdW-DF2 was 1.0 decades off, too high in 10, and passes). The 43 full layers' densities were 27% off, which misses. On metals the outcome was right for 42 of 43 molecules that react on heating, and 18 of 27 that leave whole, which misses. Another 5 of its slowest cases hadn't ended. No rate was checked for a precursor of Mo, Ru or Hf, on a native oxide, or for any precursor on a layer. These are calculated steps on ideal slabs, and no forecast of whether or where a film grows, even where the methods agree. A rule that we built on such steps called 22 of 50 published cases of selective deposition rightly (44%), where always saying “no selectivity” gets 25."], "members": [{"member": "H₂ [hydrogen]", "note": "C₂H₅O* + H₂ → EtOH + H*. Its saddle is very loose, or another motion's. Its cell is the wider one. The layer is crowded, in that its weakest molecule gains up to 0.3 eV less than a lone one in r²SCAN+rVV10. Any one molecule's loss can relieve that, so a fast loss may only thin the layer.", "rev-vdW-DF2": 0.35, "optB88-vdW": 0.39}, {"member": "H₂O [water]", "note": "C₂H₅O* + H₂O → EtOH + OH*. Another proposed path, which might be lower, came to nothing in DFT. Its cell is the wider one. The layer is crowded, in that its weakest molecule gains up to 0.3 eV less than a lone one in r²SCAN+rVV10. Any one molecule's loss can relieve that, so a fast loss may only thin the layer.", "r²SCAN+rVV10": 1.43, "rev-vdW-DF2": 1.5, "optB88-vdW": 1.61}]}, {"quantity": "the fastest reaction's effective free-energy barrier G at 250 °C and 10 Pa, in eV, such that its rate for a site is (kT/h) exp(−G/kT)", "methods_and_checks": ["Each member is the first loss from one small, full layer, of a molecule from its better-held half (or of the nearest pairs, for a disulfide). A molecule's going back as it came is left out of the losses by heat. Which sorts were searched depends on what lies near those molecules, such as a proton of the face's, so a difference between members may be their packings' doing. A lower path, or another reaction altogether, may exist. Plane-wave PAW DFT on slabs in the DFT code. Learned potentials proposed the structures, r²SCAN+rVV10 converged them, and any other method is a single point on those. Energies have no zero-point terms. The fastest of the searched reactions is taken for each member, by transition-state theory at 250 °C and 10 Pa, so its sort can change along the series. No rate can exceed the gas's collisions with a site. A star marks what is bound to the surface, and an amorphous face is one small patch, whose sites may not be typical. A product can fall back until its by-product leaves, or until a further step uses it up, which is assumed to take a second. An H atom that splits off an arriving molecule on a metal is assumed not to return. This method's transition states missed our check against measurements: r²SCAN+rVV10 put 18 of 19, mostly of small molecules on silicon and metals, lower against the gas than experiments do, and was off by 0.38 eV on average (76% of their mean size, or 3.7 decades in a rate at 250 °C), and rev-vdW-DF2 by 0.30 eV (59%). A second check judged r²SCAN+rVV10's mean errors by pass marks that we fixed beforehand. Its measurements are mostly of small molecules, and its desorptions mostly of weakly bound ones, near 200 K. The 55 free-energy barriers to desorption from metals were 22% off, mostly too high, which passes, but is no better than guessing one value for all (rev-vdW-DF2 was 30% off, mostly too low, and misses). Without Au and Ag r²SCAN+rVV10's error is 32%, which would miss. The 31 on bare oxides and graphite were 18% off, which passes (rev-vdW-DF2 was 29% off, and misses). The 20 prefactors of desorption were 1.5 decades off, mostly too high, which only just passes, but is no better than guessing one value for all. The 16 free-energy barriers to a first reaction on metals were 26% off, mostly too low, which misses (rev-vdW-DF2 was 26% off, mostly too low, and misses). The 14 free-energy barriers to a layer's decomposition on metals were 51% off, mostly too high, which misses, and is no better than guessing one value for all (rev-vdW-DF2 was 50% off, and misses). The worst was four times too high, in a perfect layer that left its fragments no free site, and 3 more layers gave no value. The 10 chances that a precursor reacts at a collision were 4.2 decades off, too high in 8, which misses, and is no better than guessing one value for all (rev-vdW-DF2 was 4.0 decades off, too high in 8, and misses). About half of those references are our estimates from the dose that saturates a face, whereas the calculation is for its best site. The 12 chances that H₂ or CH₄ reacts at a collision with a metal were 1.6 decades off, too high in 12, which passes (rev-vdW-DF2 was 1.0 decades off, too high in 10, and passes). The 43 full layers' densities were 27% off, which misses. On metals the outcome was right for 42 of 43 molecules that react on heating, and 18 of 27 that leave whole, which misses. Another 5 of its slowest cases hadn't ended. No rate was checked for a precursor of Mo, Ru or Hf, on a native oxide, or for any precursor on a layer. These are calculated steps on ideal slabs, and no forecast of whether or where a film grows, even where the methods agree. A rule that we built on such steps called 22 of 50 published cases of selective deposition rightly (44%), where always saying “no selectivity” gets 25."], "members": [{"member": "H₂ [hydrogen]", "note": "C₂H₅O* + H₂ → EtOH + H*. Its saddle is very loose, or another motion's. In r²SCAN+rVV10 that rate is 10^0.3 s⁻¹. Its cell is the wider one. The layer is crowded, in that its weakest molecule gains up to 0.3 eV less than a lone one in r²SCAN+rVV10. Any one molecule's loss can relieve that, so a fast loss may only thin the layer.", "rev-vdW-DF2": 1.38, "optB88-vdW": 1.39}, {"member": "H₂O [water]", "note": "C₂H₅O* + H₂O → EtOH + OH*. Another proposed path, which might be lower, came to nothing in DFT. In r²SCAN+rVV10 that rate is 10^-5.9 s⁻¹. Its cell is the wider one. The layer is crowded, in that its weakest molecule gains up to 0.3 eV less than a lone one in r²SCAN+rVV10. Any one molecule's loss can relieve that, so a fast loss may only thin the layer.", "r²SCAN+rVV10": 1.97, "rev-vdW-DF2": 2.12, "optB88-vdW": 2.18}]}]}